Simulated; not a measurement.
{"formula": "LiTiCoH6", "space_group": "F-43m", "property": "magnetic ordering temperature, exchange couplings and magnons", "method": {"name": "r²SCAN linear response, with a classical Monte Carlo", "program": "The DFT code and UppASD 6.0.2", "known_error": "On insulators it came within a fifth of the measured ordering temperature for 10 of 16 in our first test, but within a quarter for only 3 of 11 in a second, where it gave 0.5 to 5 times the measured one."}, "notes": ["The spins are turned slightly, with all the electrons free to relax, and the energy is mapped on E = −Σ J e·e over pairs of unit vectors, so a positive J favours parallel spins.", "The magnons are from linear spin-wave theory without anisotropy.", "The response is on a k-mesh of 432 points, with 102 empty bands and a smearing of 0.05 eV.", "The Curie–Weiss temperature is much rougher than an ordering temperature, and can have the wrong sign where couplings compete.", "A coupling's neighbours are the number of such pairs that an atom of its first site has, on average.", "The remaining notes are on the crystal's structure and ground state.", "r²SCAN can choose the wrong magnetic order, or give one to a crystal that really has none.", "r²SCAN puts the magnetic metals Cr, Fe and Co too low in energy beside many of their compounds, so this crystal's energy above the hull may be too high."], "caution": "Some of these results are doubtful; see the notes after them.", "values": {"curie_temperature_K": 663, "mean_field_temperature_K": 937, "curie_weiss_temperature_K": 830, "model_keeps_the_order": true, "magnon_bandwidth_meV": 806, "spin_wave_stiffness_meV_Å2": 691, "exchange_stiffness_pJ_per_m": 9.2, "mean_spins_with_what_they_induce_μB": {"Ti": 1.36, "Co": 0.62}, "chief_couplings": [{"pair": "Ti–Co", "distance_Å": 2.69, "neighbours": 4, "J_meV": 45.7}, {"pair": "Ti–Co", "distance_Å": 5.15, "neighbours": 12, "J_meV": -0.7}, {"pair": "Ti–Ti", "distance_Å": 4.39, "neighbours": 12, "J_meV": 8.2}, {"pair": "Co–Co", "distance_Å": 4.39, "neighbours": 12, "J_meV": 5.1}, {"pair": "Co–Co", "distance_Å": 6.21, "neighbours": 6, "J_meV": -1.7}]}, "structure": {"cell": {"a": 6.21}, "sites": [["Li", "4a", 0, 0, 0], ["Ti", "4b", 0.5, 0.5, 0.5], ["Co", "4c", 0.25, 0.25, 0.25], ["H", "24g", 0.4989, 0.25, 0.25]], "relaxed_in": "r²SCAN", "starting_structure": "a calculated one, made by putting other elements into a structure from the Materials Project or the Crystallography Open Database and relaxing it with the learned potential PET-OMat"}, "ground_state": {"method": "r²SCAN", "program": "dft", "energy_above_hull_meV_per_atom": 46, "magnetic_order": "ferromagnetic"}, "notes_on_the_results": {"notes": ["In this calculation it is an insulator, with a gap of 0.16 eV. That is judged on a k-mesh, between whose points so narrow a gap may close.", "All of one atom's couplings add up to: Ti +265, Co +216 meV. The model fades them out between 7 and 14 Å, and each sum is of the faded ones, though the chief couplings are given whole.", "In the model this order is stable against every small turn, so no spiral, canting or other order lies lower.", "With the same couplings, quantum spins that all had one S would have mean-field and Curie–Weiss temperatures (S + 1)/S times as large as these classical ones. But the model's moments differ in size, and if the real spins do too, no such factor holds.", "The remaining notes are on the crystal's structure and ground state.", "Calculated moments can open a gap as narrow as this crystal's in one that is really a metal, as r²SCAN's do in TaSe₂, though a real gap may also be wider."]}, "run_times": {"this_property": ["r²SCAN single point (9 atoms, 6×6×6 k-mesh, spin-polarised, light settings): 5 s on 4 vCPUs (Intel Xeon).", "r²SCAN single point with exchange couplings (9 atoms, 432 k-points, spin-polarised): 58 s on 4 vCPUs (AMD EPYC).", "UppASD, classical Heisenberg Monte Carlo temperature scan with the model's ground state and spin waves (2 spins and 380 couplings per cell, supercells of some thousands of spins): 21 s on 16 vCPUs (Intel Xeon).", "Together these used 9.8 vCPU-minutes."]}}